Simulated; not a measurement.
{"formula": "SrGa2SnO6", "space_group": "R-3", "property": "electronic permittivity and Born charges", "method": {"name": "HSE06 perturbation theory, with the ions held, on the structure from r²SCAN", "program": "dft", "known_error": "In our tests of HSE06 on 19 crystals without moments, the electronic permittivity was typically 2% from the measured one, and at worst 35% too low."}, "notes": ["The indices and the reflectance, at normal incidence, hold well below the gap and above the vibrations, and the polarisability is by Clausius and Mossotti's relation. A single permittivity is a mean over directions, and the single index and the reflectance follow from the mean electronic permittivity. The principal indices are listed lowest first, and the birefringence is their spread.", "Tensors have x along a and y in the plane of a and b, and a Born tensor is that of the atom at its site's listed position, with a row for each direction of the field.", "The structure's stability wasn't tested in HSE06.", "The values leave out spin–orbit coupling.", "The remaining notes are on the crystal's structure and ground state.", "The gap in r²SCAN is typically 20 to 30% too narrow, by our tests."], "structure": {"cell": {"a": 5.214, "c": 17.738}, "sites": [["Sr", "3a", 0, 0, 0], ["Ga", "6c", 0, 0, 0.1785], ["Sn", "3b", 0, 0, 0.5], ["O", "18f", 0.0044, 0.3236, 0.8925]], "relaxed_in": "r²SCAN", "starting_structure": "a calculated one from the Open Quantum Materials Database"}, "values": {"electronic_permittivity": 3.12, "refractive_index": 1.77, "principal_refractive_indices": [1.654, 1.822, 1.822], "birefringence": 0.168, "reflectance_below_the_gap": 0.077, "electronic_polarisability_Å3_per_formula_unit": 13.8, "electronic_permittivity_tensor": [[3.32, 0, 0], [0, 3.32, 0], [0, 0, 2.74]], "born_charges_e": [{"site": "Sr", "mean": 2.61, "tensor": [[2.09, -0.04, 0], [0.04, 2.09, 0], [0, 0, 3.67]]}, {"site": "Ga", "mean": 2.9, "tensor": [[3.46, 0, 0], [0, 3.46, 0], [0, 0, 1.77]]}, {"site": "Sn", "mean": 3.67, "tensor": [[4.38, 0.03, 0], [-0.03, 4.38, 0], [0, 0, 2.25]]}, {"site": "O", "mean": -2.01, "tensor": [[-2.22, 0.05, -0.12], [0.05, -2.24, 0.12], [-0.15, 0.18, -1.58]]}]}, "ground_state": {"method": "r²SCAN", "program": "dft", "energy_above_hull_meV_per_atom": 40, "magnetic_order": "none"}, "run_times": {"this_property": ["HSE06 single point (10 atoms, 25 k-points): 5 s on 16 vCPUs (AMD EPYC).", "HSE06 DFPT permittivity and Born charges with their ground state (10 atoms, 25 k-points, further k-points of its own for the field's response): 27 s on 16 vCPUs (Intel Xeon).", "Together these used 8.5 vCPU-minutes."]}}